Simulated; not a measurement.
{"formula": "C8H8F4I2N2", "space_group": "P2_1/c", "property": "effective masses", "method": {"name": "r²SCAN+rVV10 without spin–orbit coupling or phonons, as the bare bands' conductivity masses, averaged over each edge's carriers at 300 K", "program": "The DFT code and BoltzTraP2 26.3.1"}, "notes": ["A carrier's mass is the harmonic mean over directions.", "The distance to the next band is the least at one k-point, among the states within 0.1 eV of the edge.", "Spin–orbit coupling on its heavy atoms can change the masses markedly.", "Coordinates of k are in the reciprocal axes of the conventional cell.", "The remaining notes are on the crystal's structure and ground state.", "In a crystal of molecules, the gap in r²SCAN+rVV10 was typically 35 to 45% narrower than by G₀W₀ in our tests.", "With spin–orbit coupling a gap in r²SCAN+rVV10 is usually too narrow, so it needn't be nearer the real one than the gap without."], "caution": "Some of these results are doubtful; see the notes after them.", "structure": {"cell": {"a": 7.614, "b": 6.253, "c": 14.491, "beta": 118.24}, "sites": [["C", "4e", 0.0032, 0.1145, 0.1245], ["C", "4e", 0.0588, 0.0295, 0.9715], ["C", "4e", 0.1054, 0.572, 0.318], ["C", "4e", 0.4627, 0.0833, 0.4556], ["H", "4e", -0.0196, 0.2169, 0.6015], ["H", "4e", 0.0321, 0.1967, 0.9467], ["H", "4e", 0.1624, 0.096, 0.179], ["H", "4e", 0.2186, 0.0124, 0.0241], ["N", "4e", 0.1923, 0.538, 0.2725], ["I", "4e", 0.3911, 0.5508, 0.1408], ["F", "4e", 0.2644, 0.0589, 0.3953], ["F", "4e", 0.4959, 0.2198, 0.9976]], "relaxed_in": "r²SCAN+rVV10", "starting_structure": "a measured one from the Crystallography Open Database"}, "values": {"electron_mass_mₑ": 9.1, "electron_masses_by_direction_mₑ": {"at 9° from c": 5.6, "along b": 8.6, "at 9° from the normal to the bc plane": 31}, "electron_density_of_states_mass_mₑ": 9.4, "effective_density_of_conduction_states_at_300_K_per_cm3": 7.3e+20, "conduction_bottom_at": "Γ", "distance_to_the_next_conduction_band_eV": 0.0, "hole_mass_mₑ": 7.7, "hole_masses_by_direction_mₑ": {"at 3° from c": 4.0, "along b": 8.5, "at 3° from the normal to the bc plane": 49}, "hole_density_of_states_mass_mₑ": 12, "effective_density_of_valence_states_at_300_K_per_cm3": 1e+21, "valence_top_at": "zone-boundary point k = (0.5, 0, 0)", "distance_to_the_next_valence_band_eV": 0.0}, "ground_state": {"method": "r²SCAN+rVV10", "program": "dft", "energy_above_hull_meV_per_atom": 365, "magnetic_order": "none"}, "notes_on_the_results": {"notes": ["With spin–orbit coupling the conduction bottom is at a point near k = (0.17, 0, −0.17), so the electrons' masses may differ from these."], "on_the_method": {"known_error": "We have no test on crystals of molecules or on bands as narrow as its electrons' and holes', whose masses depend strongly on the functional, and whose real carriers often hop as small polarons."}}, "run_times": {"this_property": ["r²SCAN+rVV10 single point with band energies, 6 runs (48 atoms, 18 k-points): from 5 s (bands at 1 k-point) to 38 s (bands at 320 k-points) on 16 vCPUs (AMD EPYC), summing to 2.5 min.", "BoltzTraP2, band interpolation and Boltzmann transport (48 atoms, 7 bands, 496 irreducible k-points): 7 s on 4 vCPUs (AMD EPYC).", "Together these used 40 vCPU-minutes."]}}